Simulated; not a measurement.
{"formula": "UFe3B2", "space_group": "P6/mmm", "property": "phonon-limited electrical resistivity", "method": {"name": "An attempt at harmonic phonons and their coupling to the electrons by linear response in r²SCAN, without spin–orbit coupling", "program": "dft", "known_error": "In our tests, several metals that have been made had an imaginary phonon in PBEsol, and of the 48 that didn't, three had one in r²SCAN. None of those had U or a heavier element."}, "notes": ["The run wasn't on the structure given, but on the one to which it relaxes again in r²SCAN without moments.", "The remaining notes are on the crystal's structure and ground state.", "r²SCAN puts the magnetic metals Cr, Fe and Co too low in energy beside many of their compounds, so one that has been made can seem unstable, most of all where that element is among its competing phases.", "A partly filled 5f shell has several states in r²SCAN, and a calculation can end in one that is up to 0.1 eV per atom above the lowest, with another gap and another ranking of the magnetic orders. In our tests, r²SCAN's volumes for metals with moments on uranium ran from 4% too small to 7% too large.", "DFT can miss strong correlation in the 5f bands of uranium, so the real states at the Fermi level may be quite different.", "r²SCAN can give a metal moments that are too large, or that the real one lacks, and can choose the wrong order."], "caution": "The crystal's structure or ground state is in some doubt; see the notes after the results.", "structure": {"cell": {"a": 5.016, "c": 2.997}, "sites": [["U", "1a", 0, 0, 0], ["Fe", "3g", 0.5, 0, 0.5], ["B", "2c", "1/3", "2/3", 0]], "relaxed_in": "r²SCAN", "starting_structure": "a measured one from the Crystallography Open Database"}, "values": {"resistivity_300K_microohm_cm": null}, "ground_state": {"method": "r²SCAN", "program": "dft", "energy_above_hull_meV_per_atom": 60, "magnetic_order": "ferrimagnetic"}, "notes_on_the_results": {"notes": ["No value is given. The ground state has moments, which a run in PBEsol didn't keep, and this calculation is of the crystal without them. r²SCAN treats the f electrons of U as ordinary band electrons, which is wrong where they are nearly localised.", "In r²SCAN it has an imaginary harmonic phonon, of 4.5i meV at Γ. The crystal may distort, or be held by its atoms' own motion, or the functional may be wrong. A mode this small can also come from too few k-points. In that phonon, Fe has 100% of the atoms' mean square displacement. That displacement is 100% in the plane of a and b. Of the mean square motion between Fe and its nearest neighbours (B), nearly all is across the bonds.", "The remaining notes are on the crystal's structure and ground state.", "The ground state's moments on uranium are the spins alone, without the orbital moments that spin–orbit coupling brings. The real moments on uranium, and their order, may be quite different, and in many such metals they vanish."]}, "run_times": {"this_property": ["r²SCAN single point, 2 runs (6 atoms): 6 s (200 k-points) and 15 s (1,800 k-points) on 4 vCPUs (Intel Xeon).", "r²SCAN relaxation, 2 runs (6 atoms, 832 k-points): 29 s (2 steps) and 1.8 min (9 steps) on 4 vCPUs (Intel Xeon).", "r²SCAN DFPT electron–phonon coupling with its ground state, Boltzmann resistivity and Eliashberg equations, stopped early after an imaginary phonon (6 atoms, 972 k-points, 36-point q-mesh): 3.5 min on 60 vCPUs (Intel Xeon).", "Together these used 3.6 vCPU-hours."]}}